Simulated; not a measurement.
{"material": "amorphous SiO₂/largely crystalline HfO₂ with an oxide layer of 75% Po and 25% Ra", "family": "dipole layers between amorphous silica and largely crystalline hafnia", "design": {"dopant": "Ra", "codopant": "Po", "share": 75}, "added_cations_1e14_per_cm2": {"Po": 5.44, "Ra": 1.81}, "method": "Learned potentials made this structure. NEP89 quenched the two films, and PET-MAD relaxed them, and then, with every mass set to 25 u, melted the middle of the stack at 5000 K, held it at 3200 K for 4.5 ps, cooled it to 1400 K in 9 ps and then to 100 K, and relaxed it. r²SCAN at 500 eV (PAW, Γ point, dipole correction) then relaxed it for up to 12 steps, towards 0.12 eV/Å. Atoms tagged 0 stayed where the potentials put them, and those tagged 2 moved as one body. The undoped stacks' and crystalline oxides' values were calculated beforehand in the DFT code, with the same PAW files. A threshold shift is the vacuum step of a blank, which is the same stack with a layer of HfO₂, less this stack's.", "check_against_measurements": "This method missed its check: for six elements, differences between mean shifts were 0.32 V off, where 0.25 was allowed and predicting no change gives 0.44. That supports a large change's direction, and not its size. The other quantities are unchecked. No measured shift was compared for Po. No measured shift was compared for Ra.", "limits": "There is no silicon channel, gate metal or fixed charge, and the layer was put at the interface by hand. The potentials have no explicit long-range electrostatics. PET-MAD's energies favour large dipoles more than r²SCAN's do, so it probably exaggerates differences between layers. The slab's free faces can set its gap. The melt's height is fixed by an assumed volume for each oxide, which the added thickness mostly repeats.", "note": "This is one small glass. Its step scatters from glass to glass by 0.6 to 1.2 V, depending on the layer, so only the mean of many is a prediction. A state's shares are as the DFT code divides it among the atoms, and another division would give other shares.", "zero_of_the_shifts": "The blank only adds HfO₂ to HfO₂, which should shift nothing, yet its vacuum step lies 0.26 ± 0.05 V from that of the stack with no layer, for an unknown cause. So the zero of these shifts is unsure by about that much, and those from the blank were mostly more negative than the measured ones.", "threshold_shift_of_all_cells_V": {"mean": -1.266, "standard_error": 0.074, "cells": 126, "mean_from_the_stack_with_no_layer": -0.997}, "r2SCAN": {"vacuum_step_hafnia_less_silica_eV": -0.514, "slab_gap_eV": 3.03, "highest_filled_state_shares": {"Si": 0.0, "O": 0.96, "Hf": 0.04, "Po": 0.0, "Ra": 0.0}, "lowest_empty_state_shares": {"Si": 0.01, "O": 0.48, "Hf": 0.05, "Po": 0.46, "Ra": 0.0}, "threshold_shift_V": -1.112, "largest_force_left_eV_per_angstrom": 0.255, "dopants": {"Po": {"effective_coordination_number": 3.77, "oxygen_bond_angstrom": 2.091, "share_of_its_oxygens_on_Si": 0.33, "share_of_its_oxygens_on_Hf": 0.57}, "Ra": {"effective_coordination_number": 8.89, "oxygen_bond_angstrom": 2.873, "share_of_its_oxygens_on_Si": 0.0, "share_of_its_oxygens_on_Hf": 1.0}}, "Si_O_Si_bridges": 42, "oxygens_on_one_Si": 12, "O_O_bonds": 0}, "structure_from_the_learned_potentials": {"cell_angstrom": [10.5, 10.5, 30.0], "elements": "Si Si O O Si O O Si O Si Si Si O O O O Si Si O O O O Si O O O O O Si O Si O O O O O Si O Si O Si O O O O O O O O O Si O Si Si Si Si O Si O O O O O Si Si O O O O O O Si O O O O O O Hf O O O O O Hf O O Hf O Hf O O Hf O O O Hf Hf O Hf Hf O O Hf O O O O Hf Hf O Hf Hf Hf O O O O Hf O O O O O O O Hf O Hf Hf O O Hf O O O O Hf Hf Hf O Hf O O O O O O O O Po Po O Ra O O O Po Po Ra O O Po Po O O", "tags": "1001111011100101110100101010010110101001110001111110100011100001001110101122122121122222211111211212222112122221212111122211111121222121212111221111111111111111111111", "positions_angstrom": [[7.388, 5.908, 14.169], [10.06, 7.42, 6.461], [2.42, 7.739, 7.6], [3.664, 7.947, 9.86], [1.996, 10.249, 14.864], [0.576, 3.459, 9.606], [3.981, 4.088, 10.211], [6.4, 3.985, 7.008], [6.493, 9.448, 12.842], [2.83, 1.203, 12.333], [8.624, 1.423, 12.18], [7.18, 6.887, 6.155], [9.618, 8.591, 7.513], [2.359, 1.065, 10.774], [2.889, 2.609, 8.524], [0.863, 9.567, 10.455], [10.031, 3.514, 10.823], [7.631, 4.692, 9.72], [6.654, 5.325, 6.065], [10.204, 4.913, 11.672], [2.307, 5.9, 5.804], [6.117, 7.909, 5.424], [4.912, 4.818, 11.285], [0.992, 3.598, 6.998], [5.186, 3.926, 12.6], [8.722, 7.001, 5.595], [9.821, 7.615, 11.271], [6.251, 1.048, 8.571], [8.091, 9.01, 7.878], [6.281, 5.024, 10.508], [3.432, 8.661, 8.45], [0.31, 8.734, 13.29], [1.917, 0.305, 13.327], [0.709, 1.144, 8.445], [8.481, 3.484, 10.353], [4.889, 4.062, 7.577], [9.155, 6.18, 11.46], [2.571, 5.163, 8.278], [4.986, 8.916, 6.049], [1.878, 7.45, 11.729], [1.651, 0.211, 9.539], [8.294, 6.735, 15.232], [0.806, 8.001, 5.557], [0.138, 6.085, 7.222], [6.625, 2.439, 6.426], [2.654, 2.735, 12.919], [7.615, 1.093, 10.955], [8.074, 6.127, 12.686], [10.044, 2.16, 11.736], [8.508, 6.012, 9.981], [3.45, 7.563, 11.394], [2.778, 10.134, 8.442], [0.598, 8.492, 11.703], [1.266, 2.675, 8.332], [3.678, 4.028, 8.644], [6.469, 0.862, 6.947], [4.176, 6.175, 11.757], [5.158, 9.901, 12.104], [7.967, 2.287, 13.352], [7.447, 4.266, 8.207], [7.717, 10.283, 6.89], [4.834, 8.659, 7.656], [3.55, 8.438, 5.363], [6.819, 0.214, 9.86], [1.484, 5.181, 7.052], [7.299, 7.582, 7.64], [3.203, 0.472, 15.64], [7.832, 9.539, 9.372], [9.129, 0.06, 12.894], [5.354, 0.035, 6.022], [4.391, 0.777, 12.527], [2.321, 7.546, 5.985], [1.897, 4.301, 21.035], [0.102, 7.648, 16.49], [3.685, 4.418, 24.586], [6.13, 7.912, 24.634], [7.622, 0.882, 21.056], [6.45, 6.16, 22.822], [7.567, 0.912, 23.102], [2.012, 2.889, 15.914], [3.729, 6.157, 22.626], [5.936, 8.228, 17.215], [6.878, 0.295, 15.071], [8.984, 9.66, 22.625], [7.567, 4.411, 23.108], [8.938, 7.912, 24.583], [3.684, 0.913, 24.577], [2.318, 7.909, 23.104], [6.125, 0.908, 24.627], [7.186, 2.474, 15.175], [2.229, 7.967, 20.959], [7.852, 8.078, 20.887], [10.264, 9.747, 17.352], [8.329, 6.836, 18.382], [8.932, 0.914, 24.578], [4.905, 8.212, 20.121], [3.119, 1.324, 17.419], [10.232, 6.16, 24.211], [2.698, 6.078, 15.592], [2.318, 4.411, 23.108], [4.983, 9.658, 24.205], [6.449, 2.662, 22.82], [1.204, 9.661, 22.824], [5.893, 4.28, 18.218], [2.456, 1.003, 20.943], [6.129, 4.407, 24.637], [10.381, 4.866, 15.209], [8.977, 2.665, 22.626], [4.981, 6.158, 24.213], [2.315, 0.912, 23.106], [3.728, 2.668, 22.627], [6.683, 7.714, 19.235], [7.57, 7.91, 23.107], [0.975, 2.596, 20.513], [1.199, 6.159, 22.817], [1.86, 10.418, 18.32], [7.206, 9.692, 18.968], [6.882, 3.076, 19.478], [8.53, 2.607, 18.418], [8.936, 4.418, 24.583], [3.731, 9.658, 22.621], [1.198, 2.66, 22.816], [4.292, 3.076, 18.005], [2.704, 6.161, 18.958], [6.95, 1.816, 17.157], [5.905, 6.644, 14.159], [8.788, 10.002, 20.38], [5.136, 2.503, 15.072], [10.231, 9.659, 24.213], [3.85, 6.656, 20.459], [0.88, 7.908, 24.633], [0.874, 0.912, 24.635], [4.98, 2.66, 24.212], [0.269, 5.115, 17.881], [0.879, 4.408, 24.634], [5.581, 5.774, 19.543], [3.688, 7.911, 24.576], [6.576, 10.302, 17.145], [10.229, 2.661, 24.21], [9.147, 5.883, 16.864], [5.095, 5.457, 16.674], [1.528, 9.825, 20.224], [6.454, 9.659, 22.814], [8.978, 6.162, 22.625], [4.755, 0.342, 17.906], [7.25, 4.41, 14.696], [9.773, 3.316, 19.814], [2.388, 8.657, 14.999], [9.298, 0.691, 18.454], [4.059, 8.729, 12.317], [8.086, 9.367, 14.183], [0.197, 2.918, 14.862], [9.2, 2.458, 16.151], [10.348, 6.265, 20.279], [0.034, 0.578, 20.78], [1.815, 2.677, 18.646], [8.504, 9.517, 16.477], [2.248, 4.592, 17.637], [1.038, 7.126, 14.719], [5.153, 1.176, 20.431], [0.619, 0.078, 15.69], [7.853, 4.378, 17.434], [3.916, 3.78, 14.215], [4.69, 7.2, 15.785], [5.502, 10.064, 10.529], [10.383, 8.882, 19.31]]}, "structure_after_r2SCAN": {"cell_angstrom": [10.5, 10.5, 30.0], "elements": "Si Si O O Si O O Si O Si Si Si O O O O Si Si O O O O Si O O O O O Si O Si O O O O O Si O Si O Si O O O O O O O O O Si O Si Si Si Si O Si O O O O O Si Si O O O O O O Si O O O O O O Hf O O O O O Hf O O Hf O Hf O O Hf O O O Hf Hf O Hf Hf O O Hf O O O O Hf Hf O Hf Hf Hf O O O O Hf O O O O O O O Hf O Hf Hf O O Hf O O O O Hf Hf Hf O Hf O O O O O O O O Po Po O Ra O O O Po Po Ra O O Po Po O O", "tags": "1001111011100101110100101010010110101001110001111110100011100001001110101122122121122222211111211212222112122221212111122211111121222121212111221111111111111111111111", "positions_angstrom": [[7.468, 6.123, 13.984], [10.06, 7.42, 6.461], [2.42, 7.739, 7.6], [3.689, 7.985, 9.862], [2.195, 10.692, 14.786], [0.536, 3.55, 9.512], [4.112, 4.079, 10.171], [6.4, 3.985, 7.008], [6.43, 9.346, 13.204], [3.044, 1.377, 12.235], [8.709, 1.556, 12.049], [7.18, 6.887, 6.155], [9.618, 8.591, 7.513], [2.527, 1.165, 10.693], [2.889, 2.609, 8.524], [0.929, 9.717, 10.473], [10.03, 3.682, 10.752], [7.651, 4.913, 9.642], [6.654, 5.325, 6.065], [10.301, 5.089, 11.561], [2.307, 5.9, 5.804], [6.117, 7.909, 5.424], [5.022, 4.964, 11.146], [0.992, 3.598, 6.998], [5.519, 4.104, 12.41], [8.722, 7.001, 5.595], [9.886, 7.796, 11.207], [6.251, 1.048, 8.571], [8.091, 9.01, 7.878], [6.264, 5.439, 10.263], [3.432, 8.661, 8.45], [0.374, 8.931, 13.273], [2.036, 0.562, 13.204], [0.709, 1.144, 8.445], [8.434, 3.744, 10.436], [4.889, 4.062, 7.577], [9.243, 6.35, 11.324], [2.571, 5.163, 8.278], [4.986, 8.916, 6.049], [1.897, 7.585, 11.744], [1.725, 0.296, 9.536], [8.188, 7.147, 15.049], [0.806, 8.001, 5.557], [0.138, 6.085, 7.222], [6.625, 2.439, 6.426], [3.01, 2.932, 12.76], [7.674, 1.278, 10.822], [8.124, 6.331, 12.497], [10.117, 2.3, 11.594], [8.635, 6.174, 9.821], [3.466, 7.614, 11.393], [2.778, 10.134, 8.442], [0.642, 8.661, 11.691], [1.266, 2.675, 8.332], [3.678, 4.028, 8.644], [6.469, 0.862, 6.947], [4.082, 6.16, 11.708], [5.276, 9.874, 12.22], [8.139, 2.444, 13.236], [7.447, 4.266, 8.207], [7.717, 10.283, 6.89], [4.834, 8.659, 7.656], [3.55, 8.438, 5.363], [6.894, 0.254, 9.86], [1.484, 5.181, 7.052], [7.299, 7.582, 7.64], [3.34, 1.104, 15.447], [7.906, 9.581, 9.362], [9.128, 0.119, 12.632], [5.354, 0.035, 6.022], [4.548, 0.805, 12.501], [2.321, 7.546, 5.985], [2.359, 4.822, 20.726], [0.22, 8.057, 16.191], [4.106, 4.956, 24.345], [6.551, 8.45, 24.392], [8.095, 1.463, 20.776], [6.871, 6.698, 22.58], [7.988, 1.45, 22.86], [2.171, 3.584, 15.63], [4.15, 6.695, 22.384], [6.185, 8.643, 17.035], [7.105, 0.625, 14.983], [9.404, 10.198, 22.383], [7.988, 4.949, 22.866], [9.358, 8.45, 24.341], [4.104, 1.451, 24.335], [2.739, 8.447, 22.862], [6.546, 1.446, 24.385], [7.516, 2.752, 15.103], [2.59, 8.478, 20.725], [8.219, 8.543, 20.683], [10.529, 10.209, 17.227], [8.58, 7.246, 18.14], [9.352, 1.452, 24.337], [5.23, 8.672, 19.929], [3.393, 1.808, 17.302], [10.652, 6.698, 23.969], [3.042, 6.499, 15.65], [2.739, 4.949, 22.866], [5.404, 10.196, 23.964], [6.87, 3.2, 22.578], [1.624, 10.199, 22.582], [6.167, 4.682, 18.116], [2.823, 1.498, 20.679], [6.55, 4.945, 24.396], [10.527, 5.451, 14.87], [9.398, 3.203, 22.384], [5.401, 6.697, 23.972], [2.736, 1.45, 22.864], [4.149, 3.206, 22.386], [7.006, 8.145, 19.098], [7.991, 8.448, 22.866], [1.368, 3.095, 20.301], [1.62, 6.698, 22.575], [2.124, 10.838, 18.077], [7.495, 10.131, 18.829], [7.138, 3.578, 19.446], [8.774, 3.029, 18.48], [9.356, 4.956, 24.342], [4.152, 10.196, 22.38], [1.619, 3.199, 22.575], [4.555, 3.533, 17.848], [3.036, 6.727, 18.64], [7.282, 2.189, 17.09], [5.855, 6.482, 13.965], [9.147, 10.472, 20.194], [5.445, 2.934, 15.006], [10.651, 10.198, 23.971], [4.144, 7.12, 20.217], [1.301, 8.446, 24.392], [1.295, 1.45, 24.393], [5.401, 3.199, 23.971], [0.527, 5.61, 17.532], [1.299, 4.946, 24.392], [5.881, 6.227, 19.39], [4.108, 8.449, 24.334], [6.788, 10.706, 17.05], [10.65, 3.199, 23.969], [9.302, 6.262, 16.623], [5.478, 5.898, 16.598], [1.871, 10.316, 20.013], [6.875, 10.197, 22.572], [9.398, 6.7, 22.383], [4.978, 0.755, 17.756], [7.686, 4.662, 14.575], [10.159, 3.859, 19.622], [2.647, 9.124, 14.996], [9.602, 1.135, 18.288], [4.118, 8.733, 12.332], [8.293, 9.604, 14.212], [0.412, 3.5, 14.59], [9.55, 2.879, 15.896], [10.718, 6.735, 20.051], [0.402, 1.081, 20.539], [2.056, 3.073, 18.403], [8.751, 9.902, 16.372], [2.51, 5.101, 17.45], [1.374, 7.532, 14.638], [5.516, 1.459, 20.354], [0.785, 0.486, 15.523], [8.152, 4.702, 17.325], [4.242, 4.081, 14.007], [5.016, 7.537, 15.638], [5.731, 9.985, 10.666], [10.711, 9.347, 19.136]]}, "run_times": ["melt and quench of 2 cells with the learned potential PET-MAD, 64 runs (166 atoms): 2,063 to 6,003 s each on 4 vCPUs (AMD EPYC, Intel Xeon).", "r²SCAN relaxation, 128 runs (166 atoms): 557 to 3,109 s each on 16 vCPUs (AMD EPYC, Intel Xeon).", "HSE06 single point, 4 runs (166 atoms): 847 to 1,569 s each on 16 vCPUs (AMD EPYC, Intel Xeon)."]}